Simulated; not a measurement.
{"formula": "BiCu3S3", "space_group": "P2_12_12_1", "property": "an insulator's quasiparticle gap, as photoemission measures it", "method": {"name": "G₀W₀, starting from the crystal as relaxed in r²SCAN", "program": "dft", "settings": {"start": "PBE"}, "as_run": ["G₀W₀ from PBE, by the DFT code, on the structure that r²SCAN relaxed in the DFT code, with the screening's full dependence on frequency and without spin–orbit coupling or phonons."], "by_quantity": ["band gap, least direct gap: G₀W₀ from PBE"], "in_general": "One step of many-body perturbation theory corrects a starting functional's band edges for screened exchange and correlation. Excitons, phonons and spin–orbit coupling, which usually lower absorption edges, are left out. Started from r²SCAN it averaged 0.1 eV above 24 simple solids' measured gaps, and started from HSE06 0.3, scattering by 0.2. Those tests extrapolated the basis, where this calculation takes the DFT code's correction for it, and their errors needn't hold where compact d or f levels form a band edge. The DFT code calculates the quasiparticle levels. Our own scripts extrapolate them in k-points, apply the DFT code's correction for the incomplete basis, interpolate the corrections onto the crystal's denser bands, and for heavy atoms may estimate spin–orbit coupling from its effect in r²SCAN.", "caveats": ["One step of GW depends on its start. From PBE it usually leaves gaps too narrow, most with shallow filled d levels, or where it more than doubles PBE's gap."]}, "notes": ["G₀W₀ from PBE, by the DFT code, on the structure that r²SCAN relaxed in the DFT code, with the screening's full dependence on frequency and without spin–orbit coupling or phonons."], "caution": "Some of these results are doubtful; see the notes after them.", "values": {"band_gap_by_G₀W₀_from_PBE_in_eV": 1.6, "least_direct_gap_by_G₀W₀_from_PBE_in_eV": 1.72, "excess_of_the_least_direct_gap_over_the_band_gap_by_G₀W₀_from_PBE_in_eV": 0.11}, "structure": {"cell": {"a": 6.659, "b": 7.73, "c": 10.46}, "sites": [["Bi", "4a", 0.1232, 0.1961, 0.263], ["Cu", "4a", 0.0256, 0.5599, 0.5417], ["Cu", "4a", 0.0645, 0.1734, 0.5962], ["Cu", "4a", 0.1282, 0.3637, 0.9145], ["S", "4a", 0.0932, 0.8088, 0.4271], ["S", "4a", 0.1019, 0.8271, 0.0585], ["S", "4a", 0.118, 0.5514, 0.7491]], "relaxed_in": "r²SCAN", "starting_structure": "a measured one from the Crystallography Open Database"}, "notes_on_the_results": {"notes": ["Band gap by G₀W₀: 1.60 eV, indirect, from Γ to the zone-boundary point k = (0.5, 0, 0.5). The least direct gap is 1.72 eV, at a point near k = (0, 0.19, 0). Here k is in the reciprocal axes of the conventional cell.", "In PBE, G₀W₀'s two edge states lie 0.83 eV apart. With bare exact exchange in place of PBE's exchange and correlation they would lie 9.1 eV apart, so screening takes back 7.5 eV. The quasiparticles' weights Z are 0.69 at the top and 0.76 at the bottom.", "Convergence: 16 k-points, with the screening and the empty bands cut off at 100 eV, give an unconverged 1.20 eV between the final edge states. Extrapolating the mesh, from 4 and 16 points, changes that by −0.01 eV. The DFT code's own correction for the incomplete basis, taken from two further runs on that finer mesh, one without it and one with it and with the program's own choice of bands and screening cutoff, changes those states' separation by +0.41 eV. The numerical error is about ±0.25 eV, mostly from the basis. That error's share from the basis isn't measured for this crystal, but is taken as 40% of the correction, and at least 0.25 eV.", "The compact d levels of Cu converge very slowly with the basis in GW, so where they form a band edge, the gap rests on the DFT code's correction for that basis, and may be off by a few tenths of an eV. Spin–orbit coupling narrows r²SCAN's gap by 0.39 eV."], "on_the_method": {"caveats": ["The compact d levels of Cu converge very slowly with the basis in GW, so where they form a band edge, the gap rests on the DFT code's correction for that basis, and may be off by a few tenths of an eV.", "The numerical error is about ±0.25 eV, mostly from the basis. That error's share from the basis isn't measured for this crystal, but is taken as 40% of the correction, and at least 0.25 eV."], "uncertainty_of_the_calculation": {"band gap": "0.25 eV"}}}, "run_times": {"this_calculation": ["G₀W₀@PBE quasiparticle energies with their ground state (28 atoms, 4 k-points, 1,403 bands, 100 eV screening cutoff): 12 min on 4 vCPUs (AMD EPYC).", "G₀W₀@PBE quasiparticle energies with their ground state (28 atoms, 16 k-points, 1,403 bands, 100 eV screening cutoff): 33 min on 60 vCPUs (AMD EPYC).", "G₀W₀@PBE quasiparticle energies without the basis correction, with their ground state (28 atoms, 16 k-points, 1,403 bands, 100 eV screening cutoff): 11 min on 16 vCPUs (Intel Xeon).", "G₀W₀@PBE quasiparticle energies with the basis correction, with their ground state (28 atoms, 16 k-points, 890 bands, 100 eV screening cutoff): 2.9 min on 16 vCPUs (Intel Xeon).", "r²SCAN single point with band energies, 2 runs (28 atoms, 54 k-points, bands at 2 k-points): 14 to 35 s each on 16 vCPUs.", "r²SCAN+SOC single point with band energies (28 atoms, 36 k-points, with a search for the band edges over many further k-points): 2.2 min on 16 vCPUs (AMD EPYC).", "Together these used 39 vCPU-hours."]}}